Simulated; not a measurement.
{"formula": "KNiBr4", "space_group": "P-1", "property": "magnetic ground state among collinear orders", "method": {"name": "r²SCAN+U+rVV10 (U = 2.4 eV on Ni)", "program": "dft", "known_error": "On oxides and halides with a U in our tests, it told rightly whether a magnet has a net moment or is an antiferromagnet in 158 of 184, missed measured ordered moments by 0.3 μB on average, and gave an order to 10 of 11 that really have none. Its competing phases and elements may have used any of our builds. Put on one zero, their energies agreed within 0.13 meV per atom in nine of ten, but about one magnetic run in fifty ended in another state."}, "notes": ["The moments are spins alone, and a site's is that within a sphere whose radius is about 0.4 of its atom's shortest bond.", "A label such as Br3 counts that element's sites, in the structure's order.", "The polarisation is averaged over about 0.1 eV.", "With a U, an order of the d orbitals can distort a crystal far more than it really does."], "caution": "Some of these results are doubtful; see the notes after them.", "structure": {"cell": {"a": 6.1, "b": 7.472, "c": 8.186, "alpha": 104.36, "beta": 95.94, "gamma": 109.29}, "sites": [["K", "2i", 0.2131, 0.1583, 0.3726], ["Ni", "2i", 0.3012, 0.5939, 0.1119], ["Br", "2i", 0.0219, 0.7424, 0.0219], ["Br", "2i", 0.1712, 0.6042, 0.4056], ["Br", "2i", 0.4111, 0.073, 0.7336], ["Br", "2i", 0.4394, 0.5789, 0.8249]], "relaxed_in": "r²SCAN+U+rVV10 (U = 2.4 eV on Ni)", "starting_structure": "a calculated one from the Alexandria database"}, "values": {"magnetic_order": "ferromagnetic", "kind_of_order_is_decided_in_this_method": false, "net_moment_μB_per_formula_unit": 1.0, "magnetisation_T": 0.07, "site_moments_μB": {"Ni": 1.45, "Br3": -0.08, "Br2": -0.24}, "spin_polarisation_at_fermi_level_percent": 98, "whole_band_gap_of_the_insulating_spin_eV": 2.35, "list_of_orders": [{"order": "parallel spins (a net 1.0 μB per formula unit)", "energy_meV_per_magnetic_atom": 0}, {"order": "spins opposed in none of the Ni–Ni pairs at 3.57 Å, none at 3.62 Å, all at 6.54 Å and all at 7.14 Å", "energy_meV_per_magnetic_atom": 3.4}, {"order": "spins opposed in none of the Ni–Ni pairs at 3.57 Å, all at 3.62 Å, all at 6.54 Å and all at 7.14 Å", "energy_meV_per_magnetic_atom": 7.9}, {"order": "spins opposed in all of the Ni–Ni pairs at 3.57 Å, all at 3.62 Å, all at 6.54 Å and none at 7.14 Å", "energy_meV_per_magnetic_atom": 48}]}, "ground_state": {"method": "r²SCAN+U+rVV10", "program": "dft", "energy_above_hull_meV_per_atom": 123}, "notes_on_the_results": {"notes": ["By their coarse meshes of k-points, the list's energies can be several meV off.", "The crystal's relaxation began in space group C2/c with 12 atoms in the primitive cell, and didn't keep that symmetry.", "The magnetic order is undecided, since the lowest states are too close to rank with confidence. One of them has opposed spins and no net moment, and the values are for another.", "This is the lowest state found from 32 collinear starts. The list's distances and energies, per Ni, are from rougher runs with fewer k-points, on one structure close to the final one. With the two compared states relaxed and with the full k-points, the best other state lies 2.4 meV per Ni higher. With the full k-points, and relaxed, the order of another kind that might have come closest (at +3.4 in the rougher runs) lies 2.5 meV per Ni above this state. The list leaves out further states, from +80 up.", "Parallel spins gain 245 meV per Ni by a distortion that changes the crystal's symmetry, to which an opposed order led, and the comparison allows for that.", "The electrons with a U may settle in several states, and this is the lowest that a search found in this cell. The orbitals with a U have less symmetry than the starting structure, and the atoms were free to follow.", "It is a half-metal, with its gap in the minority spin.", "The crystal comes out as a metal with its U, which suits insulators: a U favours moments, and an order of charges or orbitals that would open a gap can be missed."]}}